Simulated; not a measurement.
{"material": "amorphous Sr₀.₈Al₀.₂O₀.₆₇N₀.₂₉ on GaAs", "family": "amorphous insulators on silicon, germanium and other cubic channels", "design": {"channel": "GaAs", "host": "Sr", "guest": "Al", "share": 0.2, "nitrogen": 0.3}, "what": "one periodic stack of amorphous Sr₀.₈Al₀.₂O₀.₆₇N₀.₂₉ and GaAs(001), with two interfaces", "formula": "Al14Ga48Sr56As40N24O53", "method": "A stack is periodic, with two abrupt interfaces on GaAs(001), and has no native oxide, interlayer, hydrogen or fixed charge. Both of the channel's faces end in Ga. The insulator has just enough extra anions to take the electrons of the faces' cut bonds. The insulator was melted and quenched between the faces by the learned potential PET-MAD, with every mass set to 25 u, under restraints that keep the channel whole, its back bonds free of anions, the anions apart and the film unpolarised. Then r²SCAN relaxed it for up to about eight steps at one k-point, with the channel's inner planes held, and lined up the two sides by the potentials at their atoms. The insulator's edges are medians over 5 cells of the glass alone, which PET-MAD quenched and r²SCAN relaxed. They are from PBE0 with 1/ε∞ of exact exchange, in one snapshot of PET-MAD's zero-point and 300 K vibrations. The channel's edges are HSE06's at r²SCAN's lattice, with the valence edge raised as spin–orbit coupling raises r²SCAN's. The code is our DFT code, but for the channel's lattice and spin–orbit shift and the glass's ε∞, which are VASP's.", "check_against_measurements": {"summary": "This method failed its check, against internal photoemission from one group on 12 channels and photoemission from seven groups on silicon. Between channels, a change in the insulator's conduction edge over the channel's valence edge was 0.68 eV off (root mean square), where 0.5 was allowed and predicting no change gives 0.70. A change of insulator was 0.69 eV off for electrons, against 0.64, and 0.87 for holes, against 0.92. Without silica, both were about twice as far off as predicting no change. Against internal photoemission, the conduction edges of insulators other than silica lay 0.5 eV too low on silicon, on average, and 0.5 eV too high on germanium. Barriers for holes were 0.7 eV too high on average, and Al₂O₃'s and HfO₂'s on silicon 0.9 to 2.3 eV too high. Nine of the alloy channels weren't compared, SiGe among them. The channel's gap, which the barrier for electrons subtracts, is unchecked, as are the density, the permittivity and the bonds.", "properties": {}}, "caveats": ["The potential feels no long-range field, and it sets where the ions near the interface end up, and so the interface's dipole. Melting eight pairs again in r²SCAN moved their mean barriers by up to 0.7 eV, and the standard errors leave that out.", "A stack has a gap if r²SCAN gives it over 0.3 eV at its one k-point. The others are averaged in, and the mean is unsound if they are the majority.", "By our own rule, a cell is partly crystallised if its cations' strongest Bragg peak is over half a perfect crystal's. Glassy ones have 0.15 to 0.4 of it, and some lie between.", "The hybrid's gaps of these glasses can miss those of real films by about 2 eV either way. Silica's is 9.9 eV against a measured 8.9 (Afanas'ev and Stesmans, 2000)."], "this_stack": {"electron_barrier_ev": null, "hole_barrier_ev": null, "r2scan_gap_at_one_k_point_ev": 0.032}, "mean_of_all_stacks": {"electron_barrier_ev": null, "hole_barrier_ev": null, "percent_with_a_gap": 10.0}, "partly_crystallised": false, "strongest_bragg_peak_of_the_cations": 0.169, "mean_atom_of_the_channel_faces": {"bonds_to_insulator_anions": 1.625, "bonds_to_insulator_cations": 0.125, "bonds_along_the_face": 0.25, "share_with_under_four_bonds": 0.188}, "largest_force_left_ev_angstrom": 0.239, "quench_ps": 14.1, "structure_from_learned_potential": {"lattice_angstrom": [[11.336, 0.0, 0.0], [0.0, 11.336, 0.0], [0.0, 0.0, 37.709]], "sites_fractional": [["Ga", 0.0254, 0.0305, 0.3823], ["Ga", 0.2182, 0.2043, 0.3677], ["Ga", 0.9969, 0.4585, 0.3764], ["Ga", 0.3012, 0.8065, 0.3748], ["Ga", 0.4578, 0.9651, 0.3772], ["Ga", 0.7999, 0.2754, 0.3895], ["Ga", 0.5342, 0.5021, 0.3799], ["Ga", 0.703, 0.7019, 0.3676], ["As", 0.1311, 0.3683, 0.3356], ["As", 0.3827, 0.1215, 0.3368], ["As", 0.1276, 0.8816, 0.3402], ["As", 0.3788, 0.6226, 0.3422], ["As", 0.644, 0.367, 0.3427], ["As", 0.8806, 0.1319, 0.3433], ["As", 0.6257, 0.8782, 0.3392], ["As", 0.8835, 0.6196, 0.3406], ["Ga", 0.9967, 0.2465, 0.3004], ["Ga", 0.2499, 0.0006, 0.3], ["Ga", 0.0034, 0.7541, 0.3017], ["Ga", 0.2564, 0.5074, 0.3012], ["Ga", 0.5081, 0.2562, 0.3021], ["Ga", 0.7549, 0.0052, 0.3024], ["Ga", 0.4978, 0.7473, 0.3017], ["Ga", 0.751, 0.4963, 0.3017], ["As", 0.125, 0.125, 0.2631], ["As", 0.375, 0.375, 0.2631], ["As", 0.125, 0.625, 0.2631], ["As", 0.375, 0.875, 0.2631], ["As", 0.625, 0.125, 0.2631], ["As", 0.875, 0.375, 0.2631], ["As", 0.625, 0.625, 0.2631], ["As", 0.875, 0.875, 0.2631], ["Ga", 0.0, 0.0, 0.2255], ["Ga", 0.25, 0.25, 0.2255], ["Ga", 0.0, 0.5, 0.2255], ["Ga", 0.25, 0.75, 0.2255], ["Ga", 0.5, 0.0, 0.2255], ["Ga", 0.75, 0.25, 0.2255], ["Ga", 0.5, 0.5, 0.2255], ["Ga", 0.75, 0.75, 0.2255], ["As", 0.125, 0.375, 0.1879], ["As", 0.375, 0.125, 0.1879], ["As", 0.125, 0.875, 0.1879], ["As", 0.375, 0.625, 0.1879], ["As", 0.625, 0.375, 0.1879], ["As", 0.875, 0.125, 0.1879], ["As", 0.625, 0.875, 0.1879], ["As", 0.875, 0.625, 0.1879], ["Ga", 0.0, 0.25, 0.1503], ["Ga", 0.25, 0.0, 0.1503], ["Ga", 0.0, 0.75, 0.1503], ["Ga", 0.25, 0.5, 0.1503], ["Ga", 0.5, 0.25, 0.1503], ["Ga", 0.75, 0.0, 0.1503], ["Ga", 0.5, 0.75, 0.1503], ["Ga", 0.75, 0.5, 0.1503], ["As", 0.125, 0.125, 0.1127], ["As", 0.375, 0.375, 0.1127], ["As", 0.125, 0.625, 0.1127], ["As", 0.375, 0.875, 0.1127], ["As", 0.625, 0.125, 0.1127], ["As", 0.875, 0.375, 0.1127], ["As", 0.625, 0.625, 0.1127], ["As", 0.875, 0.875, 0.1127], ["Ga", 0.0013, 0.996, 0.0758], ["Ga", 0.2553, 0.2455, 0.0752], ["Ga", 0.9894, 0.5148, 0.0723], ["Ga", 0.2473, 0.7489, 0.0729], ["Ga", 0.4997, 0.9968, 0.0729], ["Ga", 0.748, 0.2566, 0.0769], ["Ga", 0.5001, 0.5002, 0.0761], ["Ga", 0.7497, 0.7538, 0.0723], ["As", 0.137, 0.3855, 0.0395], ["As", 0.3696, 0.1175, 0.0349], ["As", 0.117, 0.879, 0.0319], ["As", 0.382, 0.6232, 0.0361], ["As", 0.6284, 0.3827, 0.0386], ["As", 0.875, 0.1285, 0.0442], ["As", 0.6297, 0.8827, 0.033], ["As", 0.8705, 0.6454, 0.0286], ["Ga", 0.0285, 0.2312, 0.012], ["Ga", 0.2133, 0.0264, 0.9921], ["Ga", 0.9595, 0.8409, 0.9833], ["Ga", 0.2995, 0.4551, 0.0012], ["Ga", 0.517, 0.2394, 0.0035], ["Ga", 0.7472, 0.0434, 0.9977], ["Ga", 0.5361, 0.7194, 0.9947], ["Ga", 0.6854, 0.5595, 0.0021], ["Sr", 0.1458, 0.9522, 0.6508], ["O", 0.5189, 0.0017, 0.8956], ["O", 0.2825, 0.9615, 0.9512], ["N", 0.018, 0.4175, 0.4869], ["N", 0.633, 0.5587, 0.7694], ["Sr", 0.2451, 0.7406, 0.9658], ["Sr", 0.431, 0.41, 0.5092], ["O", 0.7333, 0.6095, 0.5269], ["N", 0.0887, 0.2184, 0.8106], ["O", 0.9155, 0.6291, 0.4525], ["O", 0.1264, 0.0814, 0.4947], ["Sr", 0.3099, 0.5568, 0.4248], ["N", 0.1136, 0.1242, 0.6101], ["Sr", 0.3504, 0.4973, 0.5945], ["O", 0.8253, 0.0654, 0.6787], ["O", 0.2543, 0.5778, 0.7922], ["Sr", 0.4149, 0.5793, 0.7247], ["N", 0.4971, 0.013, 0.4221], ["O", 0.9795, 0.8808, 0.6022], ["Sr", 0.5747, 0.7944, 0.8867], ["O", 0.0737, 0.4664, 0.7239], ["N", 0.6019, 0.9454, 0.67], ["N", 0.3552, 0.5726, 0.6583], ["Sr", 0.7436, 0.3176, 0.9499], ["Al", 0.6823, 0.6837, 0.7407], ["N", 0.3619, 0.2264, 0.6414], ["Sr", 0.1973, 0.7928, 0.5852], ["O", 0.5511, 0.4057, 0.8375], ["O", 0.377, 0.357, 0.7346], ["O", 0.9135, 0.1735, 0.9131], ["O", 0.6326, 0.1466, 0.8078], ["O", 0.245, 0.5217, 0.959], ["Sr", 0.8718, 0.8434, 0.704], ["Sr", 0.4601, 0.5112, 0.9349], ["O", 0.1406, 0.07, 0.7067], ["Al", 0.2554, 0.7023, 0.6655], ["Sr", 0.1696, 0.5211, 0.8517], ["Al", 0.7876, 0.165, 0.8133], ["Sr", 0.2817, 0.0013, 0.4432], ["O", 0.9628, 0.4675, 0.8062], ["Sr", 0.4014, 0.1641, 0.707], ["Al", 0.9821, 0.4889, 0.4454], ["Sr", 0.9696, 0.9617, 0.4786], ["O", 0.3638, 0.8976, 0.4983], ["O", 0.6937, 0.8279, 0.4696], ["N", 0.1102, 0.1426, 0.9755], ["O", 0.3546, 0.2324, 0.4805], ["O", 0.6388, 0.8001, 0.5826], ["Sr", 0.3085, 0.0863, 0.5253], ["Al", 0.4194, 0.3965, 0.8616], ["O", 0.3765, 0.5415, 0.8735], ["Sr", 0.7134, 0.101, 0.7401], ["Sr", 0.0283, 0.3985, 0.5812], ["Sr", 0.8579, 0.4536, 0.7498], ["Sr", 0.0026, 0.1888, 0.6653], ["Sr", 0.5223, 0.7347, 0.6457], ["N", 0.6298, 0.1471, 0.9771], ["O", 0.0127, 0.7269, 0.9518], ["N", 0.4774, 0.7472, 0.9493], ["Sr", 0.4475, 0.6252, 0.8166], ["Sr", 0.0432, 0.4567, 0.9534], ["O", 0.7417, 0.1856, 0.4265], ["N", 0.1008, 0.7188, 0.6493], ["O", 0.5656, 0.7219, 0.7083], ["N", 0.8487, 0.2426, 0.7732], ["Al", 0.6846, 0.4554, 0.5376], ["O", 0.9254, 0.2777, 0.9751], ["Sr", 0.0261, 0.7382, 0.4084], ["Sr", 0.8362, 0.2789, 0.4788], ["Sr", 0.5084, 0.6899, 0.5393], ["Sr", 0.1524, 0.2622, 0.4626], ["Sr", 0.327, 0.941, 0.8817], ["Al", 0.9407, 0.3124, 0.8879], ["Al", 0.6743, 0.0918, 0.6652], ["Al", 0.9528, 0.3096, 0.81], ["Sr", 0.7532, 0.4961, 0.8397], ["O", 0.3076, 0.6575, 0.5554], ["O", 0.9717, 0.6209, 0.5861], ["Al", 0.1817, 0.247, 0.8499], ["O", 0.0954, 0.5272, 0.4126], ["Sr", 0.1031, 0.6545, 0.754], ["N", 0.1424, 0.1285, 0.4038], ["N", 0.6082, 0.6363, 0.4009], ["Sr", 0.8453, 0.82, 0.799], ["N", 0.6481, 0.3618, 0.4992], ["Al", 0.9583, 0.1258, 0.9555], ["O", 0.6142, 0.2082, 0.6916], ["O", 0.0369, 0.3807, 0.6437], ["O", 0.4401, 0.8221, 0.8387], ["O", 0.9468, 0.9379, 0.4157], ["N", 0.6993, 0.857, 0.7503], ["O", 0.8537, 0.0208, 0.8162], ["N", 0.4567, 0.9767, 0.7394], ["Al", 0.5688, 0.884, 0.7159], ["Sr", 0.7054, 0.5927, 0.4595], ["Sr", 0.2398, 0.7333, 0.4977], ["O", 0.0395, 0.8135, 0.5176], ["O", 0.4045, 0.3454, 0.9803], ["Sr", 0.5931, 0.1826, 0.8731], ["Sr", 0.7686, 0.916, 0.619], ["Sr", 0.2073, 0.3752, 0.7726], ["O", 0.4528, 0.4127, 0.4122], ["Sr", 0.8244, 0.6439, 0.9227], ["O", 0.8325, 0.0584, 0.528], ["Sr", 0.5552, 0.3484, 0.7772], ["N", 0.103, 0.3349, 0.886], ["O", 0.6826, 0.5158, 0.9544], ["O", 0.301, 0.3401, 0.8355], ["Sr", 0.2494, 0.9125, 0.7401], ["O", 0.8313, 0.6478, 0.7241], ["Sr", 0.0261, 0.0258, 0.5569], ["O", 0.3277, 0.8314, 0.6415], ["Sr", 0.7184, 0.2054, 0.5595], ["O", 0.4482, 0.3128, 0.8998], ["O", 0.2419, 0.3253, 0.5737], ["Sr", 0.4939, 0.8052, 0.451], ["O", 0.0161, 0.8586, 0.7607], ["O", 0.6574, 0.1335, 0.619], ["N", 0.8787, 0.9813, 0.9685], ["Sr", 0.7574, 0.8475, 0.5275], ["Sr", 0.5436, 0.9473, 0.7974], ["Sr", 0.2662, 0.2301, 0.9278], ["N", 0.8962, 0.3908, 0.4109], ["Sr", 0.4423, 0.0151, 0.625], ["Sr", 0.9548, 0.6088, 0.5187], ["Sr", 0.2297, 0.4, 0.6775], ["O", 0.8381, 0.7234, 0.6425], ["O", 0.2463, 0.7764, 0.4232], ["N", 0.8496, 0.2665, 0.8484], ["O", 0.2542, 0.728, 0.7128], ["N", 0.56, 0.4781, 0.5714], ["Al", 0.2513, 0.2139, 0.6061], ["Sr", 0.528, 0.2347, 0.4403], ["Sr", 0.7207, 0.9753, 0.419], ["Sr", 0.4967, 0.9757, 0.9588], ["Sr", 0.9935, 0.0716, 0.8621], ["Al", 0.9754, 0.7346, 0.6191], ["O", 0.8807, 0.4421, 0.908], ["O", 0.217, 0.1111, 0.8715], ["O", 0.8118, 0.3955, 0.5624], ["O", 0.7491, 0.6925, 0.8658], ["Sr", 0.7534, 0.6003, 0.5939], ["N", 0.2194, 0.0519, 0.5914], ["Sr", 0.5521, 0.3241, 0.6379], ["Sr", 0.9684, 0.554, 0.6735], ["Sr", 0.015, 0.0827, 0.7638], ["O", 0.4193, 0.6138, 0.4795]]}, "structure_after_r2scan": {"lattice_angstrom": [[11.336, 0.0, 0.0], [0.0, 11.336, 0.0], [0.0, 0.0, 37.709]], "sites_fractional": [["Ga", 0.0237, 0.0259, 0.3822], ["Ga", 0.2151, 0.2033, 0.3674], ["Ga", 0.9898, 0.4571, 0.3762], ["Ga", 0.2985, 0.8038, 0.374], ["Ga", 0.4571, 0.9609, 0.3763], ["Ga", 0.7952, 0.2729, 0.3883], ["Ga", 0.5308, 0.5004, 0.379], ["Ga", 0.7, 0.7016, 0.3669], ["As", 0.1281, 0.3686, 0.336], ["As", 0.382, 0.122, 0.337], ["As", 0.1253, 0.8803, 0.3394], ["As", 0.3768, 0.6206, 0.3413], ["As", 0.6424, 0.3651, 0.3423], ["As", 0.8794, 0.1289, 0.3431], ["As", 0.6241, 0.8772, 0.3379], ["As", 0.8804, 0.6177, 0.34], ["Ga", 0.9957, 0.2448, 0.3005], ["Ga", 0.2498, 0.0009, 0.3001], ["Ga", 0.0017, 0.7522, 0.3015], ["Ga", 0.254, 0.5052, 0.301], ["Ga", 0.5068, 0.2551, 0.3019], ["Ga", 0.7549, 0.0047, 0.3021], ["Ga", 0.4964, 0.7457, 0.3013], ["Ga", 0.7489, 0.4944, 0.3014], ["As", 0.125, 0.125, 0.2631], ["As", 0.375, 0.375, 0.2631], ["As", 0.125, 0.625, 0.2631], ["As", 0.375, 0.875, 0.2631], ["As", 0.625, 0.125, 0.2631], ["As", 0.875, 0.375, 0.2631], ["As", 0.625, 0.625, 0.2631], ["As", 0.875, 0.875, 0.2631], ["Ga", 0.0, 0.0, 0.2255], ["Ga", 0.25, 0.25, 0.2255], ["Ga", 0.0, 0.5, 0.2255], ["Ga", 0.25, 0.75, 0.2255], ["Ga", 0.5, 0.0, 0.2255], ["Ga", 0.75, 0.25, 0.2255], ["Ga", 0.5, 0.5, 0.2255], ["Ga", 0.75, 0.75, 0.2255], ["As", 0.125, 0.375, 0.1879], ["As", 0.375, 0.125, 0.1879], ["As", 0.125, 0.875, 0.1879], ["As", 0.375, 0.625, 0.1879], ["As", 0.625, 0.375, 0.1879], ["As", 0.875, 0.125, 0.1879], ["As", 0.625, 0.875, 0.1879], ["As", 0.875, 0.625, 0.1879], ["Ga", 0.0, 0.25, 0.1503], ["Ga", 0.25, 0.0, 0.1503], ["Ga", 0.0, 0.75, 0.1503], ["Ga", 0.25, 0.5, 0.1503], ["Ga", 0.5, 0.25, 0.1503], ["Ga", 0.75, 0.0, 0.1503], ["Ga", 0.5, 0.75, 0.1503], ["Ga", 0.75, 0.5, 0.1503], ["As", 0.125, 0.125, 0.1127], ["As", 0.375, 0.375, 0.1127], ["As", 0.125, 0.625, 0.1127], ["As", 0.375, 0.875, 0.1127], ["As", 0.625, 0.125, 0.1127], ["As", 0.875, 0.375, 0.1127], ["As", 0.625, 0.625, 0.1127], ["As", 0.875, 0.875, 0.1127], ["Ga", 0.001, 0.9957, 0.0763], ["Ga", 0.253, 0.2467, 0.0753], ["Ga", 0.9903, 0.5125, 0.0723], ["Ga", 0.2472, 0.7497, 0.073], ["Ga", 0.4976, 0.9964, 0.0728], ["Ga", 0.7469, 0.2571, 0.0773], ["Ga", 0.5006, 0.4995, 0.0763], ["Ga", 0.7493, 0.7536, 0.0726], ["As", 0.1311, 0.3807, 0.0388], ["As", 0.3657, 0.1172, 0.035], ["As", 0.1133, 0.8769, 0.032], ["As", 0.379, 0.6185, 0.0358], ["As", 0.6256, 0.3797, 0.0382], ["As", 0.8689, 0.1237, 0.0449], ["As", 0.6263, 0.8786, 0.0325], ["As", 0.8741, 0.6488, 0.0289], ["Ga", 0.0197, 0.225, 0.012], ["Ga", 0.2101, 0.0259, 0.9929], ["Ga", 0.9548, 0.8441, 0.9822], ["Ga", 0.2933, 0.4518, 0.0007], ["Ga", 0.5116, 0.2378, 0.0028], ["Ga", 0.7405, 0.0425, 0.998], ["Ga", 0.5233, 0.7181, 0.9941], ["Ga", 0.6976, 0.5512, 0.003], ["Sr", 0.1265, 0.9088, 0.6508], ["O", 0.5174, 0.9882, 0.8954], ["O", 0.2827, 0.9646, 0.9517], ["N", 0.0014, 0.4125, 0.4871], ["N", 0.6294, 0.5289, 0.7728], ["Sr", 0.2296, 0.7353, 0.9667], ["Sr", 0.4165, 0.3961, 0.5018], ["O", 0.7138, 0.5926, 0.5259], ["N", 0.0823, 0.1852, 0.8094], ["O", 0.913, 0.6304, 0.4524], ["O", 0.0846, 0.0745, 0.4969], ["Sr", 0.3028, 0.5504, 0.4217], ["N", 0.1002, 0.0842, 0.6107], ["Sr", 0.3306, 0.4603, 0.5911], ["O", 0.8042, 0.0302, 0.6764], ["O", 0.2532, 0.5448, 0.7877], ["Sr", 0.3915, 0.5476, 0.7245], ["N", 0.4968, 0.0041, 0.4216], ["O", 0.9592, 0.8484, 0.604], ["Sr", 0.5902, 0.7858, 0.8882], ["O", 0.0596, 0.4288, 0.7212], ["N", 0.5769, 0.9133, 0.6707], ["N", 0.3385, 0.5333, 0.6565], ["Sr", 0.7365, 0.3165, 0.9493], ["Al", 0.6695, 0.651, 0.7418], ["N", 0.3421, 0.1888, 0.6422], ["Sr", 0.1685, 0.7558, 0.5811], ["O", 0.5443, 0.3822, 0.8392], ["O", 0.3638, 0.3211, 0.7329], ["O", 0.9052, 0.1582, 0.9121], ["O", 0.6231, 0.1252, 0.8067], ["O", 0.2379, 0.52, 0.9588], ["Sr", 0.8542, 0.8071, 0.7034], ["Sr", 0.4434, 0.5007, 0.9331], ["O", 0.1177, 0.0291, 0.7062], ["Al", 0.2369, 0.6631, 0.6631], ["Sr", 0.1586, 0.4853, 0.8466], ["Al", 0.7786, 0.1391, 0.812], ["Sr", 0.2852, 0.0042, 0.4426], ["O", 0.9665, 0.435, 0.8025], ["Sr", 0.3882, 0.122, 0.7071], ["Al", 0.9751, 0.487, 0.4454], ["Sr", 0.9477, 0.9271, 0.4792], ["O", 0.3498, 0.8957, 0.4982], ["O", 0.6923, 0.8214, 0.4673], ["N", 0.1035, 0.1395, 0.9749], ["O", 0.331, 0.2128, 0.4767], ["O", 0.6046, 0.7707, 0.585], ["Sr", 0.2731, 0.0826, 0.5256], ["Al", 0.4085, 0.3698, 0.8615], ["O", 0.3577, 0.5134, 0.8716], ["Sr", 0.7035, 0.0695, 0.7393], ["Sr", 0.007, 0.3706, 0.577], ["Sr", 0.8448, 0.4189, 0.7481], ["Sr", 0.9829, 0.1522, 0.6647], ["Sr", 0.5042, 0.7002, 0.6464], ["N", 0.6248, 0.1455, 0.9766], ["O", 0.013, 0.7441, 0.9482], ["N", 0.4702, 0.7414, 0.9484], ["Sr", 0.4424, 0.6006, 0.817], ["Sr", 0.0612, 0.4035, 0.9462], ["O", 0.7347, 0.1808, 0.4243], ["N", 0.0811, 0.6799, 0.6481], ["O", 0.5497, 0.6858, 0.71], ["N", 0.8446, 0.2091, 0.7714], ["Al", 0.6665, 0.4342, 0.5331], ["O", 0.9148, 0.2667, 0.9745], ["Sr", 0.0253, 0.7345, 0.406], ["Sr", 0.8261, 0.2738, 0.4771], ["Sr", 0.4859, 0.6556, 0.5398], ["Sr", 0.125, 0.2472, 0.461], ["Sr", 0.3294, 0.9112, 0.8834], ["Al", 0.9335, 0.2897, 0.885], ["Al", 0.6515, 0.0582, 0.6648], ["Al", 0.948, 0.2778, 0.8077], ["Sr", 0.7456, 0.4749, 0.8371], ["O", 0.2843, 0.6214, 0.552], ["O", 0.9507, 0.5913, 0.5851], ["Al", 0.1774, 0.2125, 0.848], ["O", 0.0887, 0.524, 0.4127], ["Sr", 0.0849, 0.6151, 0.7529], ["N", 0.1404, 0.1236, 0.4027], ["N", 0.6023, 0.6363, 0.3995], ["Sr", 0.8302, 0.7905, 0.8009], ["N", 0.6307, 0.3519, 0.4926], ["Al", 0.9497, 0.1182, 0.9551], ["O", 0.5982, 0.175, 0.692], ["O", 0.0167, 0.3431, 0.6405], ["O", 0.448, 0.7932, 0.842], ["O", 0.9463, 0.9331, 0.4159], ["N", 0.6863, 0.8253, 0.7502], ["O", 0.8408, 0.994, 0.8174], ["N", 0.437, 0.9363, 0.7414], ["Al", 0.5515, 0.8493, 0.7171], ["Sr", 0.701, 0.584, 0.457], ["Sr", 0.2324, 0.7254, 0.4944], ["O", 0.0425, 0.7974, 0.522], ["O", 0.4009, 0.3451, 0.9801], ["Sr", 0.5925, 0.1686, 0.8729], ["Sr", 0.7482, 0.8849, 0.6184], ["Sr", 0.1945, 0.34, 0.7701], ["O", 0.4489, 0.4094, 0.4109], ["Sr", 0.8419, 0.6269, 0.9211], ["O", 0.7996, 0.0204, 0.5363], ["Sr", 0.536, 0.3202, 0.7787], ["N", 0.0986, 0.3032, 0.8835], ["O", 0.6851, 0.5226, 0.9549], ["O", 0.2984, 0.3049, 0.8336], ["Sr", 0.2301, 0.8719, 0.7396], ["O", 0.8149, 0.6123, 0.7228], ["Sr", 0.9995, 0.9917, 0.5577], ["O", 0.3082, 0.7936, 0.6402], ["Sr", 0.6867, 0.182, 0.56], ["O", 0.4403, 0.2911, 0.9003], ["O", 0.2215, 0.2819, 0.5726], ["Sr", 0.488, 0.7972, 0.4493], ["O", 0.0049, 0.8202, 0.7624], ["O", 0.6291, 0.1024, 0.6192], ["N", 0.8685, 0.979, 0.9687], ["Sr", 0.7092, 0.8331, 0.528], ["Sr", 0.5327, 0.9236, 0.7982], ["Sr", 0.2684, 0.1864, 0.9253], ["N", 0.8902, 0.3881, 0.4108], ["Sr", 0.4269, 0.9739, 0.6218], ["Sr", 0.9401, 0.6006, 0.5188], ["Sr", 0.2134, 0.3617, 0.6756], ["O", 0.8156, 0.6888, 0.6416], ["O", 0.2443, 0.7699, 0.422], ["N", 0.8413, 0.2449, 0.846], ["O", 0.2331, 0.6905, 0.7105], ["N", 0.5397, 0.4483, 0.5667], ["Al", 0.2341, 0.1777, 0.6068], ["Sr", 0.5234, 0.2283, 0.4369], ["Sr", 0.7177, 0.9707, 0.4165], ["Sr", 0.496, 0.9722, 0.959], ["Sr", 0.9836, 0.044, 0.8631], ["Al", 0.9538, 0.701, 0.6192], ["O", 0.8818, 0.4221, 0.906], ["O", 0.2119, 0.0761, 0.8698], ["O", 0.7917, 0.3683, 0.5578], ["O", 0.7599, 0.6761, 0.8636], ["Sr", 0.7315, 0.5695, 0.592], ["N", 0.1972, 0.0175, 0.592], ["Sr", 0.526, 0.2936, 0.641], ["Sr", 0.9523, 0.5152, 0.6712], ["Sr", 0.0038, 0.0448, 0.7642], ["O", 0.4099, 0.6063, 0.4776]]}, "definitions": "The barrier for holes is the channel's valence edge less the insulator's, and that for electrons is the insulator's conduction edge less the channel's. By our own rule, the glass's valence edge passes over one filled level for every 20 anions, which in oxides usually puts it 0.2 to 0.7 eV under the highest, and with nitrogen can put it further. Its conduction edge passes over up to as many empty levels that are spread over fewer than ten atoms.", "notes_on_the_results": {"why_null": "Most of this design's stacks have no gap, so charge can cross their interfaces and pin the line-up. The mean barriers are left null, as are those of each stack with no gap."}, "run_times": ["r²SCAN and HSE06 on the channel's crystal in our DFT code (8 atoms): 46 s on 16 vCPUs (Intel Xeon).", "melt, quench and vibrations of the glass with PET-MAD, 6 runs (108 atoms): 1,659 to 2,059 s each on 4 vCPUs (AMD EPYC).", "r²SCAN relaxation of the glass in our DFT code, 5 runs (108 atoms): 147 to 1,600 s each on 16 vCPUs (AMD EPYC, Intel Xeon).", "levels of the glass in our DFT code, once with HSE06 and twice with dielectric-dependent PBE0, 5 runs (108 atoms): 513 to 756 s each on 16 vCPUs (Intel Xeon).", "r²SCAN relaxation of the glass in our DFT code, with no result: 1,129 s on 16 vCPUs (Intel Xeon).", "melt and quench of the insulator on the channel with PET-MAD, 10 runs (235 atoms): 746 to 1,341 s each on 16 vCPUs (AMD EPYC, Intel Xeon).", "r²SCAN relaxation of the stack in our DFT code, 10 runs (235 atoms): 489 to 1,813 s each on 16 vCPUs (AMD EPYC, Intel Xeon)."]}